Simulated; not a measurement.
{"formula": "InTa7O19", "space_group": "P-6c2", "property": "Bader charges", "method": {"name": "r²SCAN, with Bader's analysis of the density", "program": "our DFT code", "known_error": "In our tests on over 100 crystals, our DFT code's and VASP's mean charges of an element differed by 0.01 e in the median, and by about 0.3 e at most, in perchlorates, where our DFT code's match a calculation with all the electrons."}, "notes": ["Sites are numbered by element in the order of the structure's list, and are given only where an element's atoms differ by 0.05 e or more.", "A Bader charge is not an oxidation state: in a salt it's usually smaller, and in an alloy it also counts how the atoms share the space.", "Our own script averages the atoms' charges, and gives any maximum of the density on a bond between two like atoms of a non-metal or metalloid to those atoms.", "The values leave out spin–orbit coupling.", "The remaining notes are on the crystal's structure and ground state.", "The gap in r²SCAN is typically 20 to 30% too narrow, by our tests."], "values": {"mean_charges_e": {"In": 2.02, "Ta": 3.08, "O": -1.24}, "charges_of_unlike_sites_e": {"O1": -1.29, "O2": -1.26, "O3": -1.18, "O4": -1.26, "O5": -1.23}, "mean_basin_volumes_Å3": {"In": 13.6, "Ta": 8.9, "O": 13.1}}, "structure": {"cell": {"a": 6.19, "c": 20.011}, "sites": [["In", "2a", 0, 0, 0], ["Ta", "2c", "1/3", "2/3", 0], ["Ta", "12l", 0.0268, 0.3324, 0.1558], ["O", "4g", 0, 0, 0.1369], ["O", "4h", "1/3", "2/3", 0.1622], ["O", "6k", 0.0493, 0.301, 0.25], ["O", "12l", 0.0987, 0.3678, 0.0553], ["O", "12l", 0.4213, 0.0876, 0.6529]], "relaxed_in": "r²SCAN", "starting_structure": "a calculated one from the Materials Project"}, "ground_state": {"method": "r²SCAN", "program": "our DFT code", "energy_above_hull_meV_per_atom": 32, "magnetic_order": "none"}, "run_times": {"this_property": ["Our DFT code, r²SCAN single point with Bader charges (54 atoms, 72 k-points): 37 s on 16 vCPUs (AMD EPYC)."]}}